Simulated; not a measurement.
{"formula": "Rb3BiSb2O6", "space_group": "P-3m1", "property": "Mössbauer parameters", "of": {"nucleus": "121Sb"}, "method": {"name": "r²SCAN", "program": "dft", "known_error": "In our tests its isomer shifts missed 16 measured ones by 0.5 mm/s on average, and its quadrupole couplings missed 83 measured ones of various elements, three of them Sb's, by 10% in the median."}, "notes": ["The parameters are for atoms at rest. Velocities are for the γ ray of 37.13 keV. The coupling is eQVzz, for the ground level's tabulated quadrupole moment Q of −543 mb (Stone, IAEA, INDC(NDS)-0833, 2021).", "The isomer shift is against InSb, from the density at the nucleus by a straight line that is fitted to the measured shifts of 16 sites. In our tests that line put InSb itself at +0.47 mm/s, and not at zero. How well it ranks similar crystals hasn't been tested.", "Spin–orbit coupling is left out, which can move the gradients at and beside Bi and Sb. In our tests it moved some heavy elements' by next to nothing, and Bi's in Bi₂Se₃ by over half.", "The remaining notes are on the crystal's structure and ground state.", "The gap in r²SCAN is typically 20 to 30% too narrow, by our tests.", "With spin–orbit coupling a gap in r²SCAN is usually too narrow, so it needn't be nearer the real one than the gap without."], "values": {"sites": {"Sb": {"isomer_shift_mm_per_s": 0.23, "quadrupole_coupling_mm_per_s": 12.19, "Vzz_1e21_V_per_m2": -27.8, "asymmetry": 0, "Vzz_axis": "along c"}}}, "structure": {"cell": {"a": 6.208, "c": 7.503}, "sites": [["Rb", "1a", 0, 0, 0], ["Rb", "2d", "1/3", "2/3", 0.3478], ["Bi", "1b", 0, 0, 0.5], ["Sb", "2d", "1/3", "2/3", 0.8116], ["O", "6i", 0.1743, 0.8257, 0.6896]], "relaxed_in": "r²SCAN", "starting_structure": "a guess, made by putting other elements into another crystal's structure, and relaxing or resizing it with learned potentials"}, "ground_state": {"method": "r²SCAN", "program": "dft", "energy_above_hull_meV_per_atom": 0, "magnetic_order": "none"}, "notes_on_the_results": {"notes": ["By Löwdin's projections, Sb's valence shell holds 1.53 s and 2.21 p electrons, of which the p orbital along the axis of Vzz holds 1.00 electrons, and the two across it 0.60 each on average. These counts move charge from anions to cations, so they compare only between sites with like neighbours, and to about 0.03 electron. In our tests such counts followed large changes of a gradient, but not always those of about 10%. In a few test crystals an s electron was worth about −19 mm/s of shift, and a p electron +1."]}, "run_times": {"this_property": ["r²SCAN single point with electric field gradients (12 atoms, 144 k-points): 27 s on 4 vCPUs (Intel Xeon).", "r²SCAN single point (12 atoms, 144 k-points): 36 s on 4 vCPUs (Intel Xeon).", "Together these used 4.2 vCPU-minutes."]}}